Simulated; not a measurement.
{"formula": "MgHf", "space_group": "P-3m1", "property": "relaxed structure and formation energy", "method": {"name": "r²SCAN", "program": "dft", "known_error": "On alloys and other crystals with few anions or none in our tests, it missed measured formation enthalpies by 0.05 eV per atom and volumes by 1.5% on average. Its competing phases and elements may have used any of our builds. Put on one zero, their energies agreed within 0.13 meV per atom in nine of ten, but about one magnetic run in fifty ended in another state."}, "notes": ["A learned potential took the relaxation's first steps, and DFT finished it. No distortion of lower symmetry was looked for, except any that an order of spins or orbitals brings, so the crystal may be unstable against one.", "The values with spin–orbit coupling rest on a further run, with no atom moved. All the others leave it out.", "The hull is built from a list of measured and predicted phases of these elements, in the same method. Most of those were relaxed by a learned potential and then loosely by DFT, which in a few left the potential's cell as it was.", "In our tests the cohesive energies of 22 transition metals missed by 0.4 eV per atom on average, and a compound carries its elements' errors in proportion.", "The states at the Fermi level are averaged over about 0.1 eV.", "The formation energy is relative to hcp Mg and hcp Hf."], "structure": {"cell": {"a": 3.19, "c": 10.277}, "sites": [["Mg", "2d", "1/3", "2/3", 0.1266], ["Hf", "2d", "1/3", "2/3", 0.6168]], "relaxed_in": "r²SCAN", "before_relaxation": {"source": "a calculated one from the Alexandria database", "space_group": "P-3m1", "cell": {"a": 3.195, "c": 10.293}, "sites": [["Mg", "2d", "1/3", "2/3", 0.1266], ["Hf", "2d", "1/3", "2/3", 0.6173]]}}, "values": {"formation_energy_eV_per_atom": 0.037, "energy_above_hull_meV_per_atom": 45, "cohesive_energy_eV_per_atom": 4.0, "band_gap_eV": 0.0, "states_at_fermi_level_per_eV_per_atom": 0.54, "unenhanced_sommerfeld_coefficient_mJ_per_K2_per_mol_of_atoms": 1.27, "density_g_per_cm3": 7.44, "volume_Å3_per_atom": 22.64, "magnetic_order": "none", "formation_energy_with_spin_orbit_eV_per_atom": 0.036, "band_gap_with_spin_orbit_eV": 0.0, "states_at_fermi_level_with_spin_orbit_per_eV_per_atom": 0.55, "dimensions_of_bonding": 3, "is_polar": false, "nearest_neighbours_Å": {"Hf–Hf": 3.03, "Mg–Mg": 3.19}, "neighbours": {"Mg": "9 Mg at 3.19 Å and 3 Hf at 3.22 Å [anticuboctahedron]", "Hf": "9 Hf (3 at 3.03 and 6 at 3.19 Å) and 3 Mg at 3.22 Å [anticuboctahedron]"}, "lowest_mixture_of_other_formulas": [{"formula": "Hf", "share_of_atoms": 0.5}, {"formula": "Mg", "share_of_atoms": 0.5}], "energy_above_that_mixture_meV_per_atom": 37}, "notes_on_the_results": {"notes": ["The crystal lies 45 meV per atom above another structure of this formula, one from Alexandria in space group P4/nmm. That structure has a formation energy of −0.007 eV per atom and 22.5 Å³ per atom, and is listed with 4 atoms in its primitive cell. On its own mesh of k-points, that structure's gap is zero in r²SCAN.", "No lower state came from starting with parallel or opposed spins."]}, "run_times": {"relaxation_and_ground_state": ["The learned potential PET-MAD, first guess at the structure, which DFT may not use (4 atoms): 10 s on 4 vCPUs (Intel Xeon).", "r²SCAN single point, 8 runs: from 4 s (4 atoms, 450 k-points, light settings) to 13 s (4 atoms, 450 k-points, spin-polarised, light settings) on 4 vCPUs, summing to 68 s.", "r²SCAN single point, 2 runs (8 atoms, 288 k-points, spin-polarised, light settings): 12 to 13 s each on 16 vCPUs (Intel Xeon).", "r²SCAN relaxation (4 atoms, 576 k-points, 5 steps): 7 s on 4 vCPUs (AMD EPYC).", "r²SCAN relaxation (4 atoms, 3,024 k-points, 5 steps): 37 s on 16 vCPUs (Intel Xeon).", "r²SCAN single point with band energies (4 atoms, 576 k-points, bands at 303 k-points): 8 s on 4 vCPUs (AMD EPYC).", "r²SCAN single point with density of states (4 atoms, 1,800 k-points): 12 s on 4 vCPUs (AMD EPYC).", "r²SCAN+SOC single point with density of states (4 atoms, 1,800 k-points): 25 s on 16 vCPUs (Intel Xeon).", "Together these used 30 vCPU-minutes."]}}